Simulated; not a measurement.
{"series": "(Cp)* → cyclo[CCHCHCHCH]* + H* (Cp is cyclopentadienyl, C5H5) on NiSi(111)", "what_changes": "the layer that covers the face", "about": "These values are gathered from the members' own records, and the series may have further members that aren't given here. A pair of members is compared in the methods that have both. The methods disagree on it if two put it in opposite orders, each by more than any stated margin, and it's otherwise too close to tell if one is within that margin. Signs are counted likewise. A percentage is null where the mean size is within the margin. Agreement between methods doesn't show that they're right.", "quantities": [{"quantity": "the top above the reactants, in eV", "methods_and_checks": ["Plane-wave PAW DFT. rev-vdW-DF2 made the structures and vibrations, from starts that learned potentials proposed, and r²SCAN+rVV10, optB88-vdW and RPBE are single points on those structures. optB88-vdW is close kin to rev-vdW-DF2, so their agreement shows little. RPBE has no dispersion, so it binds large fragments too weakly, to the slab and to each other. A star marks what is adsorbed. Energies are electronic, with no zero-point energy unless they say so. PET-MAD ran with D3 dispersion. A covered cell keeps its whole layer, and no barrier to getting through that is counted. Against 15 barriers of small molecules on Ru, Rh, Ir and NiAl, derived from measurements (three are those of functionals that match molecular beams, one of them RPBE), the mean absolute error was 0.41 eV (46% of the mean size) in rev-vdW-DF2, 0.50 (55%) in r²SCAN+rVV10, 0.35 (39%) in optB88-vdW and 0.16 (18%) in RPBE. On average rev-vdW-DF2 put the 7 from the gas 0.56 eV (77%) too low, the 5 splittings on the surface 0.29 eV (31%) too low and the 3 recombinations 0.28 eV (22%) too high. In rev-vdW-DF2, 29 differences between them of over 0.2 eV (0.87 on average) were 58% off, and 86% had the right sign. So rev-vdW-DF2 missed our pass mark (0.2 eV and 25%, with differences under 50% off and 85% right in sign). RPBE met it. Trends between faces are barely tested. No measured case had a halogen, a precursor or a large ligand, or was on Mo or a silicide. That check is of clean faces. Among spectators only two values were checked, water's binding among O on Ru and CO's barrier to burning among O on Rh (with 0.44 of a layer, against the measured 0.5), and the mean absolute error was 0.18 eV (20% of the mean size) in rev-vdW-DF2, 0.33 (37%) in r²SCAN+rVV10, 0.18 (21%) in optB88-vdW and 0.27 (30%) in RPBE. These are too few for a pass."], "members": [{"member": "none", "rev-vdW-DF2": 1.64, "r²SCAN+rVV10": 1.68, "optB88-vdW": 1.65, "RPBE": 1.78}, {"member": "Si*, 15 in the cell, or 13.0 a nm²", "rev-vdW-DF2": 1.39, "r²SCAN+rVV10": 1.61, "optB88-vdW": 1.32, "RPBE": 1.12}], "agreement": {"margin": 0.05, "all methods but RPBE": {"on_each_member's_sign": {"agree": 2, "disagree": 0}, "on_each_pair's_order": {"agree": 1, "disagree": 0}}, "all methods": {"on_each_member's_sign": {"agree": 2, "disagree": 0}, "on_each_pair's_order": {"agree": 1, "disagree": 0}}, "r²SCAN+rVV10 against rev-vdW-DF2": {"on_each_member's_sign": {"agree": 2, "disagree": 0}, "on_each_pair's_order": {"agree": 1, "disagree": 0}, "mean_difference": 0.13, "mean_absolute_difference_as_percent_of_the_mean_size": 8.6, "mean_absolute_difference_in_changes_between_members_as_percent_of_their_mean_size": 72.0}, "optB88-vdW against rev-vdW-DF2": {"on_each_member's_sign": {"agree": 2, "disagree": 0}, "on_each_pair's_order": {"agree": 1, "disagree": 0}, "mean_difference": -0.03, "mean_absolute_difference_as_percent_of_the_mean_size": 2.6, "mean_absolute_difference_in_changes_between_members_as_percent_of_their_mean_size": 32.0}, "RPBE against rev-vdW-DF2": {"on_each_member's_sign": {"agree": 2, "disagree": 0}, "on_each_pair's_order": {"agree": 1, "disagree": 0}, "mean_difference": -0.065, "mean_absolute_difference_as_percent_of_the_mean_size": 13.5, "mean_absolute_difference_in_changes_between_members_as_percent_of_their_mean_size": 164.0}}}]}